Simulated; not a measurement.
{"formula": "Y4CuAl3", "space_group": "P4/mmm", "property": "Bader charges", "method": {"name": "r²SCAN, with Bader's analysis of the density", "program": "our DFT code", "known_error": "In our tests on over 100 crystals, our DFT code's and VASP's mean charges of an element differed by 0.01 e in the median, and by about 0.3 e at most, in perchlorates, where our DFT code's match a calculation with all the electrons."}, "notes": ["Sites are numbered by element in the order of the structure's list, and are given only where an element's atoms differ by 0.05 e or more.", "A Bader charge is not an oxidation state: in a salt it's usually smaller, and in an alloy it also counts how the atoms share the space.", "Our own script averages the atoms' charges, and gives any maximum of the density on a bond between two like atoms of a non-metal or metalloid to those atoms.", "Electrons between the atoms, as in an electride, count as an atom's unless the density has a maximum there."], "values": {"mean_charges_e": {"Y": 1.39, "Cu": -1.44, "Al": -1.38}, "charges_of_unlike_sites_e": {"Y1": 1.44, "Y2": 1.34}, "mean_basin_volumes_Å3": {"Y": 17.5, "Cu": 24.5, "Al": 29.5}}, "structure": {"cell": {"a": 3.465, "c": 15.221}, "sites": [["Y", "2g", 0, 0, 0.1138], ["Y", "2g", 0, 0, 0.3706], ["Cu", "1c", 0.5, 0.5, 0], ["Al", "1d", 0.5, 0.5, 0.5], ["Al", "2h", 0.5, 0.5, 0.2411]], "relaxed_in": "r²SCAN", "starting_structure": "a calculated one from the Alexandria database"}, "ground_state": {"method": "r²SCAN", "program": "our DFT code", "energy_above_hull_meV_per_atom": 52, "magnetic_order": "none"}, "run_times": {"this_property": ["Our DFT code, r²SCAN single point with Bader charges (8 atoms, 484 k-points): 16 s on 4 vCPUs (AMD EPYC)."]}}